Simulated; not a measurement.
{"formula": "AgMnS2", "space_group": "P6_3/mmc", "property": "Bader charges", "method": {"name": "r²SCAN, with Bader's analysis of the density", "program": "our DFT code", "known_error": "In our tests on over 100 crystals, our DFT code's and VASP's mean charges of an element differed by 0.01 e in the median, and by about 0.3 e at most, in perchlorates, where our DFT code's match a calculation with all the electrons."}, "notes": ["A Bader charge is not an oxidation state: in a salt it's usually smaller, and in an alloy it also counts how the atoms share the space.", "Our own script averages the atoms' charges, and gives any maximum of the density on a bond between two like atoms of a non-metal or metalloid to those atoms.", "Electrons between the atoms, as in an electride, count as an atom's unless the density has a maximum there.", "The remaining notes are on the crystal's structure and ground state.", "Without a U, r²SCAN can turn an insulating sulfide or selenide with moments into a metal, as r²SCAN did GaV₄S₈ in our tests, though most such metals had no gap in HSE06 either.", "r²SCAN can give a metal moments that are too large, or that the real one lacks, and can choose the wrong order."], "caution": "The crystal's structure or ground state is in some doubt; see the notes after the results.", "values": {"mean_charges_e": {"Ag": 0.33, "Mn": 1.35, "S": -0.84}, "mean_basin_volumes_Å3": {"Ag": 24.7, "Mn": 9.9, "S": 22.9}}, "structure": {"cell": {"a": 3.55, "c": 14.707}, "sites": [["Ag", "2c", "1/3", "2/3", 0.25], ["Mn", "2a", 0, 0, 0], ["S", "4f", "1/3", "2/3", 0.0895]], "relaxed_in": "r²SCAN", "starting_structure": "a calculated one from the Alexandria database"}, "ground_state": {"method": "r²SCAN", "program": "our DFT code", "energy_above_hull_meV_per_atom": 32, "magnetic_order": "antiferromagnetic", "kind_of_order_is_decided_in_this_method": false}, "notes_on_the_results": {"notes": ["The remaining notes are on the crystal's structure and ground state.", "The magnetic order is undecided, since the lowest states are too close to rank with confidence.", "The Mn ions lie on a symmetry axis and, by a rough count from the net moment, may have their d level partly filled, and no run started from a Jahn–Teller distortion that alternates from ion to ion. So r²SCAN could have missed a gap that needs such a distortion, or an order of the orbitals or charges."]}, "run_times": {"this_property": ["Our DFT code, r²SCAN single point with Bader charges (8 atoms, 784 k-points, spin-polarised): 17 s on 16 vCPUs (AMD EPYC)."]}}